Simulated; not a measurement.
{"formula": "CsPaS3", "space_group": "Pm-3m", "property": "spin–orbit splittings at the band edges", "method": {"name": "r²SCAN with spin–orbit coupling", "program": "dft", "known_error": "In our tests on 11 semiconductors with no atom heavier than tellurium, r²SCAN's split-off energies were typically 5% under the measured ones (in Carrier and Wei, arXiv:cond-mat/0403409), while its gaps are usually too narrow, and its spin splittings have had only one test against measurement (Sakano et al., arXiv:1205.3005)."}, "notes": ["The bands, and so the gap, were made self-consistent with spin–orbit coupling, with no atom moved.", "The crystal has an inversion, which with time reversal keeps every level twofold, so no band's spins are split.", "The remaining notes are on the crystal's structure and ground state.", "Few compounds of Pa have been made, so a missing competing phase is likelier than usual.", "The gap in r²SCAN+rVV10 is typically 20 to 30% too narrow, by our tests.", "With spin–orbit coupling a gap in r²SCAN+rVV10 is usually too narrow, so it needn't be nearer the real one than the gap without."], "values": {"r²SCAN_gap_without_the_coupling_eV": 1.47, "r²SCAN_gap_with_the_coupling_eV": 1.19, "valence_top_at": "R", "conduction_bottom_at": "R", "valence_split_off_energy_eV": 0.045, "valence_spin_splitting_meV": 0, "valence_spin_splitting_coefficient_α_eV_Å": 0, "conduction_spin_splitting_meV": 0, "conduction_spin_splitting_coefficient_α_eV_Å": 0}, "structure": {"cell": {"a": 5.267}, "sites": [["Cs", "1a", 0, 0, 0], ["Pa", "1b", 0.5, 0.5, 0.5], ["S", "3c", 0, 0.5, 0.5]], "relaxed_in": "r²SCAN+rVV10", "starting_structure": "a calculated one from the Alexandria database"}, "ground_state": {"method": "r²SCAN+rVV10", "program": "dft", "energy_above_hull_meV_per_atom": 0, "magnetic_order": "none"}, "notes_on_the_results": {"notes": ["Without the coupling, the valence edge at R is a threefold level. With it, the edge there is fourfold, counting spins, and a twofold level lies 45 meV lower, which is the split-off energy.", "Without the coupling, the conduction edge at R is a threefold level. With it, the second pair of levels there lies under 1 meV higher than the first, and the third 53 meV higher. The closest fit to one threefold level has a split-off energy of 53 meV, with the reverse of the coupling's sign in p orbitals. That doesn't count as a value, since without the coupling another level lies only 67 meV beyond it, and may be among those pairs."]}, "run_times": {"this_property": ["r²SCAN single point, 2 runs (5 atoms): 3 s (54 k-points) and 4 s (256 k-points) on 4 vCPUs (AMD EPYC).", "r²SCAN single point with band energies, 2 runs (5 atoms, 54 k-points): 3 s (bands at 9 k-points) and 10 s (bands at 36 k-points) on 4 vCPUs (AMD EPYC).", "r²SCAN+SOC single point with band energies (5 atoms, 54 k-points, with a search for the band edges over many further k-points): 6 s on 16 vCPUs (Intel Xeon).", "Together these used 2.9 vCPU-minutes."]}}